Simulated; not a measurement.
{"formula": "Na3BaSr2Sb2As", "space_group": "Amm2", "property": "Bader charges", "method": {"name": "r²SCAN+rVV10, with Bader's analysis of the density", "program": "our DFT code", "known_error": "In our tests on over 100 crystals, our DFT code's and VASP's mean charges of an element differed by 0.01 e in the median, and by about 0.3 e at most, in perchlorates, where our DFT code's match a calculation with all the electrons."}, "notes": ["A Bader charge is not an oxidation state: in a salt it's usually smaller, and in an alloy it also counts how the atoms share the space.", "Our own script averages the atoms' charges, and gives any maximum of the density on a bond between two like atoms of a non-metal or metalloid to those atoms.", "The values leave out spin–orbit coupling.", "The remaining notes are on the crystal's structure and ground state.", "The gap in r²SCAN+rVV10 is typically 20 to 30% too narrow, by our tests."], "structure": {"cell": {"a": 4.828, "b": 14.314, "c": 8.109}, "sites": [["Na", "2a", 0, 0, 0], ["Na", "4d", 0, 0.1173, 0.3503], ["Ba", "2b", 0.5, 0, 0.6416], ["Sr", "4e", 0.5, 0.2006, 0.0358], ["Sb", "4d", 0, 0.1715, 0.7377], ["As", "2b", 0.5, 0, 0.2261]], "relaxed_in": "r²SCAN+rVV10", "starting_structure": "a calculated one from the Open Quantum Materials Database"}, "values": {"mean_charges_e": {"Na": 0.77, "Ba": 1.23, "Sr": 1.38, "Sb": -2.08, "As": -2.15}, "mean_basin_volumes_Å3": {"Na": 10.7, "Ba": 31.2, "Sr": 22.9, "Sb": 58.0, "As": 55.2}}, "ground_state": {"method": "r²SCAN+rVV10", "program": "our DFT code", "energy_above_hull_meV_per_atom": 16, "magnetic_order": "none"}, "run_times": {"this_property": ["Our DFT code, r²SCAN+rVV10 single point with Bader charges (9 atoms, 144 k-points): 47 s on 4 vCPUs (Intel Xeon)."]}}